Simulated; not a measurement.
{"what": "The passage of one K atom through monolayer 1T-HfSe₂ with two Se vacancies, one in each face and as close as they can be.", "series": ["Metals through monolayer 1T-HfSe₂ with two Se vacancies, one in each face and as close as they can be (the metal changes)", "K through openings in monolayer 1T-HfSe₂ (the opening changes)", "K through sheets with two chalcogen vacancies, one in each face and as close as they can be (the sheet changes)"], "method": "Plane-wave PAW DFT in our DFT code, with a smooth cutoff about 450 eV, Gaussian smearing of 0.01 eV, a dipole correction and a search for lower electronic states at each minimum and top. Structures, and every value that names no other method, are from r²SCAN+rVV10 on Γ alone, at its own lattice constant. The values of HSE06+rVV10, rev-vdW-DF2, RPBE are single points at those structures, and not their own minima or saddles. HSE06's rVV10 has our DFT code's own fitted damping. RPBE has no dispersion. Each value under energies includes the change that r²SCAN+rVV10 gave on a Γ-centred 3×3 k-mesh. The periodic cell is neutral, with one guest, and the sheet free-standing, with no substrate, metal film or field. Energies are static, with no zero-point or thermal terms, and with collinear spin and no spin–orbit coupling.", "search": "The learned potential PET-MAD-S 1.6 proposed the structures: it dropped the atom on up to ten spots of each face (or of one, where they're alike) and put it at 16 random places in the sheet, all within 3.5 Å of the defect's middle, and relaxed 6 ways through, of which 2 had their minima relaxed in DFT. The minima and tops given here were then relaxed in r²SCAN+rVV10, with every atom free and the cell fixed, the tops by a climbing elastic band. The atom was also dropped into the widest channel in r²SCAN+rVV10 itself. The path is the lowest over all those hops, which may be joined through copies by symmetry. Hops that looked far lower than the highest weren't climbed. No path was tried on which the atom stays behind in place of one of the sheet's, so a lower route may exist. The landings and the path were chosen on the coarser k-mesh. In choosing the deepest minimum, one more within 0.15 eV of the lowest was also compared on the finer one.", "lab_check": "The barriers are unchecked, as we found no measured one for a metal's passage through a known opening. Against related measurements, mostly on supported sheets or bulk crystals, r²SCAN+rVV10 missed two of our marks. Taking a top under the free atom's energy plus 0.3 eV as passable, it gave 4 of 5 reported outcomes (3 of them inferred with DFT's help), but not the only one that was blocked, Au at bilayer silica. For K on graphene it gave a binding 46% (0.46 eV) stronger, and a height just over 7% lower, than those on graphite, against marks of 25% and 7%. It met our marks on 6 bond lengths in graphene's holes (1.2% off on average; 4 are EXAFS fits of N-doped carbon powders) and on adatoms' sites and magnetism (5 of 6 right, but not Co's site).", "known_errors": "The search can miss a lower path or minimum. A second one, with other random starts and twice the effort, moved 5 of 58 random cases' barriers by over 0.1 eV: one down by 0.4 eV (53%), and four up by 8 to 14%. Another learned potential led DFT to a barrier over 0.1 eV lower in 2 of 27 (by 4 to 5%), and to such a deeper minimum in 1 of 28 (by 7% of its binding). Cells about twice as large moved 10 barriers by 0.05 eV on average (1.5% of their mean, but 45% of the smallest), and their binding energies by up to 7%, though the cases that depend most on the k-mesh weren't among them. In 4 cases VASP, on the same structures, differed by up to 0.02 eV in the barrier (at most 8%) and up to 0.13 eV in the binding energy (29% of that one).", "definitions": "A minimum counts if the guest has pulled none of the sheet's atoms from its place and lies within 4.3 Å of the defect's axis, or else only where no other was found. A landing is the lowest such one that an atom dropped from that side relaxed into, which can lie within the sheet, or at which the proposed paths stopped at over 2.1 Å from the middle on that side, if the way from there has the same top. A barrier is the path's top over that landing, so it leaves out the energy to get away again afterwards. The binding energy is the free atom's and the empty sheet's, less that of the deepest minimum that counts, which needn't lie on the path. A height is over the sheet's middle plane, as that lies about the atom. The solid metal is bcc K.", "empty_sheet": {"cell": "Hf16Se30", "unstrained_lattice_constant_A": 3.755, "faces_are_alike": true, "widest_straight_channel_radius_to_the_nuclei_A": 2.28, "cell_moment_muB": {"r²SCAN+rVV10": 2.0, "HSE06+rVV10": 2.0, "rev-vdW-DF2": 2.0, "RPBE": 2.0}, "about_the_moments": "On the finer k-mesh r²SCAN+rVV10 gives the cell 1.78 μB, so these moments, and the splitting of any levels, come partly from the coarser one.", "highest_filled_and_lowest_empty_level_from_the_upper_vacuum_eV": {"r²SCAN+rVV10": [-4.89, -4.8], "HSE06+rVV10": [-4.94, -4.68]}, "about": "This is the lowest form that was found from starts near the plain cut. One whose atoms have hopped to other sites could be lower.", "largest_move_as_the_opening_relaxed_A": 0.4}, "free_atom_moment_muB": {"r²SCAN+rVV10": 1.0, "HSE06+rVV10": 1.0, "rev-vdW-DF2": 1.0, "RPBE": 1.0}, "energies": {"barrier_from_above_eV": {"r²SCAN+rVV10": 2.34, "HSE06+rVV10": 2.32, "rev-vdW-DF2": 2.09, "RPBE": 2.38}, "binding_energy_eV": {"r²SCAN+rVV10": 2.44, "HSE06+rVV10": 2.41, "rev-vdW-DF2": 2.22, "RPBE": 1.94}, "top_over_the_free_atom_eV": {"r²SCAN+rVV10": -0.09, "HSE06+rVV10": -0.09, "rev-vdW-DF2": -0.12, "RPBE": 0.43}, "deepest_minimum_over_the_solid_metal_eV": {"r²SCAN+rVV10": -1.52}, "top_over_the_solid_metal_eV": {"r²SCAN+rVV10": 0.83}, "deepest_minimum_over_an_adatom_on_the_perfect_sheet_eV": {"r²SCAN+rVV10": 0.23, "HSE06+rVV10": 0.15, "rev-vdW-DF2": 0.28, "RPBE": 0.24}, "top_over_an_adatom_on_the_perfect_sheet_eV": {"r²SCAN+rVV10": 2.57, "HSE06+rVV10": 2.47, "rev-vdW-DF2": 2.37, "RPBE": 2.62}}, "agreement": {"barrier_from_above": "The 4 functionals span 0.29 eV (12% of r²SCAN+rVV10's value), and agree on the sign.", "binding_energy": "The 4 functionals span 0.50 eV (20% of r²SCAN+rVV10's value), and agree on the sign.", "top_over_the_free_atom": "The 4 functionals span 0.55 eV, and differ in sign."}, "rates": {"about": "log₁₀ of the passages a second of an atom at the upper landing, by Arrhenius's law with an assumed, and not calculated, attempt frequency of 10¹³ per second. It leaves out getting away on the far side, and the atom's leaving by easier ways.", "at_100_C": {"r²SCAN+rVV10": -18.6, "HSE06+rVV10": -18.3, "rev-vdW-DF2": -15.2, "RPBE": -19.1, "spread_in_decades": 3.9}, "at_400_C": {"r²SCAN+rVV10": -4.5, "HSE06+rVV10": -4.4, "rev-vdW-DF2": -2.6, "RPBE": -4.8, "spread_in_decades": 2.2}}, "landing_from_above": {"height_A": 3.25, "nearest_neighbours_A": {"Se": [3.45, 3.46], "Hf": [3.83]}, "guest_hirshfeld_moment_muB": 0.04, "guest_bader_charge_e": 0.87, "largest_move_of_a_sheet_atom_A": 0.2, "cell_moment_muB": {"r²SCAN+rVV10": 1.0, "HSE06+rVV10": 1.0, "rev-vdW-DF2": 1.0, "RPBE": 1.0}, "highest_filled_and_lowest_empty_level_from_the_upper_vacuum_eV": {"r²SCAN+rVV10": [-4.08, -3.98], "HSE06+rVV10": [-4.14, -3.87]}}, "top_of_the_path": {"height_A": -0.1, "nearest_neighbours_A": {"Se": [3.1, 3.11, 3.41], "Hf": [3.49, 3.51, 3.71, 3.83]}, "guest_hirshfeld_moment_muB": 0.01, "guest_bader_charge_e": 0.79, "sheet_bonds_opened": ["Hf–Se from 2.58 to 5.14 Å"], "sheet_bonds_made": ["Hf–Se from 4.34 to 2.51 Å"], "largest_move_of_a_sheet_atom_A": 2.42, "cell_moment_muB": {"r²SCAN+rVV10": 1.0, "HSE06+rVV10": 1.0, "rev-vdW-DF2": 1.0, "RPBE": 1.0}, "about_the_moments": "On the finer k-mesh r²SCAN+rVV10 gives the cell 1.22 μB, so these moments, and the splitting of any levels, come partly from the coarser one.", "highest_filled_and_lowest_empty_level_from_the_upper_vacuum_eV": {"r²SCAN+rVV10": [-4.68, -4.46], "HSE06+rVV10": [-4.76, -4.38]}, "energy_of_bending_the_sheet_alone_eV": 2.08}, "path": {"about": "From above to below, in r²SCAN+rVV10, without the finer mesh. Energies count from the landing from above, and the images' include the smearing's entropy.", "steps": [{"minimum_eV": 0.0, "height_A": 3.25, "nearest_neighbours_A": {"Se": [3.45, 3.46], "Hf": [3.83]}}, {"hop": "climbed", "top_eV": 2.21, "images_height_A": [3.25, 2.71, 2.46, 1.48, -0.1, -2.0, -2.88, -3.08, -3.25], "images_eV": [0.0, 0.61, 1.73, 2.01, 2.21, 1.74, 1.36, 0.18, 0.0], "images_cell_moment_muB": [1.0, 1.0, 1.0, 1.0, 1.0, 1.0, 1.0, 1.0, 1.0]}, {"minimum_eV": 0.0, "height_A": -3.25, "nearest_neighbours_A": {"Se": [3.45, 3.46], "Hf": [3.83]}}], "crosses_this_far_from_the_axis_A": 0.8, "higher_paths_tops_eV": [2.73]}, "structures": {"about": "Cartesian positions in Å, from r²SCAN+rVV10, of the guest and of 24 of the sheet's atoms about its way.", "cell": [[15.019, 0.0, 0.0], [-7.51, 13.007, 0.0], [0.0, 0.0, 17.0]], "empty": ["Hf -1.10 1.91 0.00", "Hf -2.87 4.96 0.00", "Se -0.92 3.84 1.60", "Se -2.86 2.72 -1.60", "Hf 1.10 -1.91 0.00", "Se 2.86 -2.72 1.60", "Se 0.92 -3.84 -1.60", "Hf 3.10 1.79 -0.24", "Se 4.64 0.57 1.47", "Se 2.68 -0.51 -1.49", "Hf 0.95 4.90 -0.06", "Se 2.81 3.73 1.47", "Se 0.90 2.58 -1.49", "Se -0.95 5.95 -1.60", "Hf 4.72 -1.63 -0.06", "Se 4.85 2.80 -1.69", "Se -4.85 -2.80 1.69", "Hf -4.72 1.63 0.06", "Se -2.68 0.51 1.49", "Se -4.64 -0.57 -1.47", "Hf -0.95 -4.90 0.06", "Hf -3.10 -1.79 0.24", "Se -0.90 -2.58 1.49", "Se -2.81 -3.73 -1.48"], "landing_from_above": ["K 1.56 0.91 3.12", "Hf -0.96 1.83 -0.05", "Hf -2.86 4.93 0.02", "Se -0.87 3.76 1.58", "Se -2.84 2.70 -1.55", "Hf 1.10 -1.75 -0.05", "Se 2.83 -2.63 1.57", "Se 0.92 -3.81 -1.55", "Hf 2.95 1.71 -0.35", "Se 4.56 0.56 1.44", "Se 2.77 -0.57 -1.66", "Hf 0.95 4.92 -0.09", "Se 2.77 3.67 1.45", "Se 0.89 2.68 -1.66", "Se -0.99 5.95 -1.59", "Hf 4.74 -1.64 -0.10", "Se 4.82 2.79 -1.67", "Se -4.85 -2.80 1.73", "Hf -4.70 1.63 0.08", "Se -2.63 0.51 1.48", "Se -4.64 -0.57 -1.45", "Hf -0.93 -4.88 0.08", "Hf -3.10 -1.79 0.27", "Se -0.87 -2.53 1.48", "Se -2.81 -3.73 -1.45"], "top_of_the_path": ["K -0.33 0.68 -0.05", "Hf -2.62 2.64 1.74", "Hf -2.73 5.11 -0.04", "Se -0.61 4.08 1.71", "Se -2.69 2.54 -0.84", "Hf 1.39 -2.35 -0.14", "Se 3.07 -2.85 1.67", "Se 1.00 -4.11 -1.89", "Hf 3.14 1.90 -0.50", "Se 4.56 0.63 1.35", "Se 2.57 -0.53 -1.45", "Hf 1.05 4.86 -0.24", "Se 2.90 3.73 1.33", "Se 1.11 2.80 -1.79", "Se -0.92 5.98 -1.68", "Hf 4.75 -1.64 -0.04", "Se 4.99 2.83 -1.85", "Se -4.92 -2.92 1.68", "Hf -4.91 1.43 0.20", "Se -3.09 0.19 1.98", "Se -4.62 -0.60 -1.44", "Hf -0.91 -4.92 -0.17", "Hf -3.18 -1.85 0.32", "Se -0.76 -2.46 1.21", "Se -2.82 -3.65 -1.56"]}, "run_times": ["relaxation with r²SCAN+rVV10 in our DFT code (3 atoms): 8 s on 8 vCPUs (AMD EPYC).", "starting structures, relaxed by the learned potential PET-MAD-S 1.6 (46 atoms): 51 s on 4 vCPUs (AMD EPYC).", "r²SCAN+rVV10 relaxations in our DFT code, with searches for lower electronic states, 19 runs (46 to 47 atoms): 120 to 1,236 s each on 16 vCPUs (AMD EPYC, Intel Xeon).", "a search for resting places and paths, by the learned potential PET-MAD-S 1.6 (47 atoms): 274 s on 8 vCPUs (Intel Xeon).", "r²SCAN+rVV10 climbing elastic band in our DFT code, with a search for lower electronic states at its top, 2 runs (47 atoms): 1,129 to 2,060 s each on 16 vCPUs (AMD EPYC, Intel Xeon).", "single points in our DFT code, with searches for lower electronic states, by r²SCAN+rVV10, rev-vdW-DF2, RPBE, 5 runs (1 to 47 atoms): 61 to 3,275 s each on 16 vCPUs (AMD EPYC, Intel Xeon 6975P-C).", "HSE06+rVV10 single point in our DFT code, started from r²SCAN+rVV10's, with searches for lower electronic states, 2 runs (47 atoms): 31 to 40 s each on one H100.", "single points in our DFT code, with searches for lower electronic states, by r²SCAN+rVV10 (46 atoms): 214 s on 16 vCPUs (AMD EPYC).", "HSE06+rVV10 single point in our DFT code, started from r²SCAN+rVV10's, with searches for lower electronic states, 2 runs (1 to 46 atoms): 13 to 49 s each on one H200.", "r²SCAN+rVV10 relaxation of the solid metal in our DFT code (1 atoms): 17 s on 8 vCPUs (AMD EPYC)."]}